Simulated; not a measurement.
{"step": "Ni(Me-amd)2* → Ni(Me-amd)* + Me-amd*", "covered_by": "Ni*, 36 in the cell, or 21.9 a nm²", "abbreviations": {"Me-amd": "N,N'-dimethylacetamidinate, C4H9N2"}, "face": "NiAl(110)", "about": "Part of a network of reactions for the thermal atomic layer deposition of NiAl on itself. The slab was cut from the crystal at rev-vdW-DF2's lattice (a = 2.881 Å), and is 6.2 Å thick, with its lowest 50% of atoms held and Al and Ni outermost. In rev-vdW-DF2 it had the lowest surface energy of 8 endings of 5 low-index faces that aren't polar, each in its smallest cell, at chemical potentials midway between those of the film's equilibria with its two neighbouring solids. In rev-vdW-DF2's tests of this slab with Cl, CO and an adatom, a finer k-mesh than the energies' moved an energy of adsorption by up to 0.02 eV (1.2%), a wider cell (where the site was the same) by 0.01 eV (1.1%), and more held layers by 0.04 eV (2.9%), where the percentages are of those energies' mean size.", "method": "Plane-wave PAW DFT in our DFT code. rev-vdW-DF2 made the structures and vibrations, from starts that learned potentials proposed, and r²SCAN+rVV10, optB88-vdW and RPBE are single points on those structures. optB88-vdW is close kin to rev-vdW-DF2, so their agreement shows little. RPBE has no dispersion, so it binds large fragments too weakly, to the slab and to each other. A star marks what is adsorbed. Energies are electronic, with no zero-point energy unless they say so. PET-MAD ran with D3 dispersion. The slab is Al56Ni56, with its lowest 56 atoms held, in a cell of 1.64 nm² by 27.5 Å, with a dipole correction. Its k-mesh is 2×2 shifted for structures and 3×3 for energies, which are extrapolated from a Gaussian smearing of 0.2 eV. Each energy had a search for lower electronic states. rev-vdW-DF2's also tested for a magnet, and the other methods have spin only where it found one. In a bond or a structure the slab's atoms are marked (s) and the layer's (l), and z is from the slab's highest atom under the layer alone. Atoms count as bonded within 1.22 times the sum of their covalent radii plus 0.1 Å, and hollows of different stacking aren't told apart. Wavenumbers are with the slab held still, so by the reduced mass the stretch of a bond to one of its atoms is too low, by up to about half where that atom is much the lighter. The layer is held still too, so the stretch of a heavy atom's bond to one of its light atoms can be several times too low. The layer serves as the surface. Its atoms stay near their places in the lowest arrangement found in which all touch the slab, and none of the slab's moves by over about 1.8 Å. Each energy is taken against that layer alone. Whatever the equation names is added to the whole layer. Whether such a layer would form, or last at a process's temperature, isn't tested here. Each reactant and product is at its lowest found, in a cell of its own with the whole layer.", "the_layer_alone_in_rev-vdW-DF2": {"copies_by_their_bonds": {"Ni to 2 Al and 1 Ni": 16, "Ni to 2 Al and 2 Ni": 6, "Ni to 1 Al": 6, "Ni to 1 Al and 2 Ni": 4, "Ni to 1 Ni": 4}, "contacts_of_bonding_length_between_copies": {"Ni–Ni": 108}}, "search": "The learned potential PET-MAD began 32 scans, and refined the lowest. DFT tried 1 of its lowest paths, and a lower one may exist. Moves between sites are taken to be faster than the step.", "known_errors": ["Against 15 barriers of small molecules on Ru, Rh, Ir and NiAl, derived from measurements (three are those of functionals that match molecular beams, one of them RPBE), the mean absolute error was 0.41 eV (46% of the mean size) in rev-vdW-DF2, 0.50 (55%) in r²SCAN+rVV10, 0.35 (39%) in optB88-vdW and 0.16 (18%) in RPBE. On average rev-vdW-DF2 put the 7 from the gas 0.56 eV (77%) too low, the 5 splittings on the surface 0.29 eV (31%) too low and the 3 recombinations 0.28 eV (22%) too high. In rev-vdW-DF2, 29 differences between them of over 0.2 eV (0.87 on average) were 58% off, and 86% had the right sign. So rev-vdW-DF2 missed our pass mark (0.2 eV and 25%, with differences under 50% off and 85% right in sign). RPBE met it. Trends between faces are barely tested. No measured case had a halogen, a precursor or a large ligand, or was on Mo or a silicide.", "In all 26 whole reactions that were checked against tabulated enthalpies (of metal halides, carbonyls and RuO₄), all four methods put the way from the gaseous precursor to the film too far uphill, by a mean 1.6 to 1.9 eV a molecule (47% to 57% of the mean size). Their spread doesn't show this error, and how it's shared among the steps is unknown.", "That check is of clean faces. Among spectators only two values were checked, water's binding among O on Ru and CO's barrier to burning among O on Rh (with 0.44 of a layer, against the measured 0.5), and the mean absolute error was 0.18 eV (20% of the mean size) in rev-vdW-DF2, 0.33 (37%) in r²SCAN+rVV10, 0.18 (21%) in optB88-vdW and 0.27 (30%) in RPBE. These are too few for a pass.", "A lower arrangement may exist. A fragment that is no step's reactant has seldom had such a start.", "Of 161 random states and tops on covered faces, a search twice as long from another seed found one lower by over 0.1 eV for 29 (18%), by 1.12 eV at most, and only a higher one for 25. It found one for 1 of the 2 that had none.", "In 14 random cases with no spin in the narrower cells, VASP's r²SCAN+rVV10 gave the saddles' heights over their two ends within 0.008 eV of this program's on average (1.0% of their mean size), and 0.04 eV at worst."], "outcome": "The top is a saddle that was converged on DFT's forces, with a negative curvature along its mode. DFT relaxations from its two sides gave the structures before and after it. Those could stop at 0.05 eV/Å, so either may be a shelf and no true minimum. It's the highest point of a path of several stages, not all of which DFT followed. The reactants are still whole on both sides of this saddle, so it only changes how they're bound. ", "top_above_the_free_molecule_eV": {"covered": {"rev-vdW-DF2": -4.1, "r²SCAN+rVV10": -4.78, "optB88-vdW": -4.22, "RPBE": -1.85, "range": "2.93 eV, 78% of their mean size (0.68 eV without RPBE)", "signs": "agree"}, "clean": {"rev-vdW-DF2": -2.91, "r²SCAN+rVV10": -2.96, "optB88-vdW": -3.12, "RPBE": -0.6}}, "rise_of_the_top_from_the_clean_face_eV": {"rev-vdW-DF2": -1.19, "r²SCAN+rVV10": -1.81, "optB88-vdW": -1.1, "RPBE": -1.25, "range": "0.71 eV, 53% of their mean size (0.71 eV without RPBE)", "signs": "agree"}, "in_rev-vdW-DF2": {"apart": {}, "along_the_path": {"before": {"eV_against_the_top_on_the_structures_mesh": -0.01, "parting_Ni1–N12_Å": 2.07, "bonded": "Ni to 3 Ni; N to 1 Ni (×4); C to 1 Ni"}, "top": {"eV_against_the_top_on_the_structures_mesh": 0.0, "parting_Ni1–N12_Å": 2.01, "bonded": "Ni to 3 Ni; N to 1 Ni (×4); C to 1 Ni"}, "after": {"eV_against_the_top_on_the_structures_mesh": -0.63, "parting_Ni1–N12_Å": 1.94, "bonded": "Ni to 4 Ni; N to 1 Ni (×4)"}}, "at_the_top": {"bonds_to_the_slab_Å": {"Ni1–Ni(l)": [2.39, 2.39, 2.43], "N6–Ni(l)": [1.92], "C7–Ni(l)": [2.2], "N12–Ni(l)": [1.95], "N21–Ni(l)": [1.93], "N27–Ni(l)": [1.9]}, "own_bonds_Å": {"Ni1–N6": 2.18, "C2–N6": 1.47, "N6–C7": 1.39, "C7–C8": 1.5, "Ni1–N12": 2.01, "C7–N12": 1.37, "N12–C13": 1.46, "Ni1–N21": 1.97, "C17–N21": 1.48, "N21–C22": 1.39, "C22–C23": 1.51, "C22–N27": 1.31, "N27–C28": 1.47}, "bader_charge_e": -0.28, "bader_charges_e": {"Ni1": 0.54, "C2": 0.32, "N6": -1.03, "C7": 0.77, "C8": 0.02, "N12": -1.07, "C13": 0.33, "C17": 0.31, "N21": -1.04, "C22": 0.96, "C23": 0.02, "N27": -1.09, "C28": 0.32}, "work_function_eV": {"the_layer_alone": 5.33, "with_it": 3.7}, "moment_of_the_cell_μB": {"the_layer_alone": 5.74, "with_it": 7.2}, "wavenumbers_cm-1": "59i 44 58 63 79 83 91 102 112 132 150 165 167 172 185 194 201 221 226 228 245 260 270 305 332 336 355 390 404 480 508 524 548 558 627 753 802 896 947 989 991 1007 1009 1067 1068 1080 1082 1102 1104 1105 1121 1128 1133 1284 1285 1341 1347 1361 1380 1390 1397 1400 1409 1413 1418 1421 1427 1430 1431 1436 1437 1442 1444 1454 1506 2889 2893 2906 2908 2919 2943 2945 2964 2966 2971 3001 3003 3012 3022 3022 3027 3045 3053", "structure_Å": "Ni1 0.00 0.00 3.79; C2 -1.23 2.96 5.08; H3 -2.25 2.69 4.80; H4 -1.08 4.02 4.81; H5 -1.10 2.84 6.17; N6 -0.31 2.08 4.35; C7 1.04 2.15 4.64; C8 1.63 3.24 5.48; H9 2.72 3.27 5.37; H10 1.23 4.22 5.17; H11 1.39 3.09 6.54; N12 1.67 0.97 4.35; C13 2.90 0.56 5.02; H14 3.69 1.33 4.97; H15 2.69 0.32 6.08; H16 3.28 -0.34 4.51; C17 0.48 -2.48 5.23; H18 0.13 -3.48 5.51; H19 0.81 -1.94 6.13; H20 1.35 -2.59 4.57; N21 -0.57 -1.75 4.48; C22 -1.79 -1.58 5.12; C23 -1.80 -1.36 6.61; H24 -0.81 -1.05 6.98; H25 -2.09 -2.27 7.15; H26 -2.52 -0.57 6.88; N27 -2.90 -1.62 4.43; C28 -4.17 -1.32 5.12; H29 -4.30 -1.93 6.02; H30 -4.23 -0.25 5.38; H31 -5.00 -1.54 4.43; Ni(l) -0.53 -1.98 2.56; Ni(l) 0.51 0.10 1.42; Ni(l) -0.79 1.85 2.51; Ni(l) 1.77 1.82 2.59; Ni(l) -3.05 -1.94 2.57"}}, "notes": ["In rev-vdW-DF2 the minimum just before the top lies 0.23 eV below the lowest state that the reactant's own search found, so no energy or rate is taken from that state.", "The two faces' tops are bound in unlike ways, so their difference includes a change of path."], "doubts": ["Some of these results are doubtful; see the notes after them."], "notes_on_the_results": {"doubts": ["The top has a moment in r²SCAN+rVV10 and RPBE that differs from rev-vdW-DF2's by over 2 μB, so that energy may include the slab's own magnetism.", "The layer alone has a moment in r²SCAN+rVV10 and RPBE that differs from rev-vdW-DF2's by over 2 μB, so that energy may include the slab's own magnetism.", "The layer alone had the program's warning on its electronic state: unconfirmed state."]}, "run_times": ["a search for a fragment's layers with the learned potential PET-MAD (151 atoms): 4,336 s on 16 vCPUs (AMD EPYC).", "anneals by molecular dynamics, and relaxations with a learned potential, and not DFT (148 atoms): 65 s on one shared H100.", "relaxations with a learned potential, and not DFT (148 atoms): 2 s on one shared H100.", "rev-vdW-DF2 relaxation of a slab in our DFT code, 4 runs (148 atoms): 333 to 999 s each on 16 vCPUs (AMD EPYC).", "rev-vdW-DF2 single point on a slab in our DFT code, with a search for lower electronic states, 3 runs (148 to 179 atoms): 835 to 1,124 s each on 32 vCPUs (AMD EPYC).", "a search for a fragment's poses with the learned potential PET-MAD (179 atoms): 4,964 s on 16 vCPUs (AMD EPYC).", "a search for a step's saddles with the learned potential PET-MAD (179 atoms): 3,611 s on 16 vCPUs (AMD EPYC).", "rev-vdW-DF2 search for a saddle and its ends in our DFT code, with the learned potential PET-MAD choosing the steps (179 atoms): 17,359 s on 16 vCPUs (AMD EPYC).", "r²SCAN+rVV10 single point on a slab in our DFT code, with a search for lower electronic states, 2 runs (148 to 179 atoms): 904 to 2,238 s each on 32 vCPUs (AMD EPYC, Intel Xeon).", "optB88-vdW single point on a slab in our DFT code, with a search for lower electronic states, 2 runs (148 to 179 atoms): 424 to 437 s each on 32 vCPUs (AMD EPYC).", "RPBE single point on a slab in our DFT code, with a search for lower electronic states, 2 runs (148 to 179 atoms): 312 to 422 s each on 32 vCPUs (AMD EPYC).", "rev-vdW-DF2 single point on a slab in our DFT code, with a search for lower electronic states (148 atoms): 471 s on 16 vCPUs (AMD EPYC).", "rev-vdW-DF2 force constants of an adsorbate by finite differences in our DFT code, 6 runs (179 atoms): 2,062 to 6,174 s each on 16 vCPUs (AMD EPYC, Intel Xeon)."]}